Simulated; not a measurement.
{"formula": "Pt2AgAu", "space_group": "C2/m", "property": "plasma frequency and Fermi velocity", "method": {"name": "r²SCAN", "program": "The DFT code and BoltzTraP2 26.3.1", "known_error": "In our tests on 28 metals, its plasma frequencies missed the measured ones by 13% in the median and were mostly too high, most of all in the magnets Fe and FeSn, at 1.7 and 2.6 times the measured."}, "notes": ["BoltzTraP2 interpolated the bands from 870 irreducible k-points. The sums over the Fermi surface are at 300 K, without spin–orbit coupling. The plasma frequency is Drude's, unscreened. All electrons are taken to have one mean free path λ, which isn't calculated. Correlations that make electrons heavier are left out."], "caution": "The crystal's structure or ground state is in some doubt; see the notes after the results.", "values": {"plasma_frequency_eV": 6.99, "rms_fermi_velocity_1e5_m_per_s": 8.34, "resistivity_times_mean_free_path_1e-16_ohm_m2": 8.94, "lowest_plasma_frequency_eV": 6.14, "highest_plasma_frequency_eV": 7.68, "resistivity_times_mean_free_path_along_best_axis_1e-16_ohm_m2": 7.4, "resistivity_times_mean_free_path_along_worst_axis_1e-16_ohm_m2": 11.9}, "structure": {"cell": {"a": 5.554, "b": 9.75, "c": 2.775, "beta": 119.56}, "sites": [["Pt", "4e", 0.25, 0.25, 0], ["Ag", "2c", 0, 0, 0.5], ["Au", "2d", 0, 0.5, 0.5]], "relaxed_in": "r²SCAN", "starting_structure": "a calculated one from the Alexandria database"}, "ground_state": {"method": "r²SCAN", "program": "dft", "energy_above_hull_meV_per_atom": 28, "magnetic_order": "none"}, "notes_on_the_results": {"notes": ["The plasma frequency is 7.68 eV at 6° from c, 7.06 at 6° from the normal to the bc plane and 6.14 along b, with a root mean square of 6.99. On their own k-mesh, these sums have 0.44 states per eV and atom at the Fermi level.", "The resistivity times λ is 7.40 × 10⁻¹⁶ Ω m² at 7° from c, 8.60 at 7° from the normal to the bc plane and 11.9 along b, with a harmonic mean of 8.94.", "The remaining notes are on the crystal's structure and ground state.", "Another structure of this formula, one from our own calculations in space group P2/m, lies 28 meV per atom below the crystal."]}, "run_times": {"this_property": ["r²SCAN single point with band energies, 2 runs (4 atoms, 686 k-points, bands at 320 k-points): 20 to 22 s each on 4 vCPUs (Intel Xeon).", "r²SCAN single point with band energies (4 atoms, 686 k-points, bands at 870 k-points): 10 s on 16 vCPUs (Intel Xeon).", "BoltzTraP2, band interpolation and Boltzmann transport, 2 runs (4 atoms, 7 bands): 18 s (320 irreducible k-points) and 20 s (870 irreducible k-points) on 4 vCPUs (AMD EPYC).", "Together these used 8.0 vCPU-minutes."]}}